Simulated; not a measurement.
{"formula": "Ru2Zn3Sn2", "space_group": "Pnma", "property": "electric field gradients and quadrupole couplings", "method": {"name": "r²SCAN", "program": "dft", "known_error": "In our tests on 74 crystals, 83 quadrupole couplings of various elements lay typically 10% from the measured ones, and within 25% four times in five, though small ones can be far off."}, "notes": ["The gradients are for atoms at rest. Vzz is the tensor's principal value of largest size. A coupling is the size of eQVzz/h, for the isotope's tabulated quadrupole moment Q (Stone, IAEA, INDC(NDS)-0833, 2021). A site's number counts its element's sites in the structure's order.", "Spin–orbit coupling is left out, which can move the gradients at and beside Sn. In our tests it moved some heavy elements' by next to nothing, and Bi's in Bi₂Se₃ by over half."], "caution": "Some of these results are doubtful; see the notes after them.", "values": {"sites": {"Ru1": {"Vzz_1e21_V_per_m2": 6.14, "asymmetry": 0.87, "isotope": "101Ru", "quadrupole_coupling_size_MHz": 68.3, "highest_NQR_line_MHz": 18.5}, "Ru2": {"Vzz_1e21_V_per_m2": -3.33, "asymmetry": 0.47, "isotope": "101Ru", "quadrupole_coupling_size_MHz": 37.1, "highest_NQR_line_MHz": 10.7}, "Zn1": {"Vzz_1e21_V_per_m2": 9.4, "asymmetry": 0.34, "Vzz_axis": "at 48° to its shortest bond (to Zn)", "isotope": "67Zn", "quadrupole_coupling_size_MHz": 27.7, "highest_NQR_line_MHz": 8.14}, "Zn2": {"Vzz_1e21_V_per_m2": 9.14, "asymmetry": 0.43, "Vzz_axis": "at 56° to its shortest bond (to Zn)", "isotope": "67Zn", "quadrupole_coupling_size_MHz": 27.0, "highest_NQR_line_MHz": 7.83}, "Zn3": {"Vzz_1e21_V_per_m2": 11.7, "asymmetry": 0.01, "Vzz_axis": "at 87° to its shortest bond (to Zn)", "isotope": "67Zn", "quadrupole_coupling_size_MHz": 34.5, "highest_NQR_line_MHz": 10.4}, "Sn1": {"Vzz_1e21_V_per_m2": 32.2, "asymmetry": 0.73}, "Sn2": {"Vzz_1e21_V_per_m2": -14.1, "asymmetry": 0.25}}}, "structure": {"cell": {"a": 8.217, "b": 4.14, "c": 13.746}, "sites": [["Ru", "4c", 0.0416, 0.25, 0.1446], ["Ru", "4c", 0.1497, 0.25, 0.3693], ["Zn", "4c", 0.1576, 0.25, 0.8681], ["Zn", "4c", 0.4118, 0.25, 0.7576], ["Zn", "4c", 0.4634, 0.25, 0.9604], ["Sn", "4c", 0.3451, 0.25, 0.1963], ["Sn", "4c", 0.3539, 0.25, 0.5226]], "relaxed_in": "r²SCAN", "starting_structure": "a measured one from the Crystallography Open Database"}, "ground_state": {"method": "r²SCAN", "program": "dft", "energy_above_hull_meV_per_atom": 0, "magnetic_order": "none"}, "notes_on_the_results": {"notes": ["At Ru1, Ru2, Sn1 and Sn2, a coarser mesh of k-points may change the gradient by up to a quarter, or by 0.04 × 10²¹ V/m² where it is small.", "Where the asymmetry is near 1, Vzz's sign and axis say little."]}, "run_times": {"this_property": ["r²SCAN single point with electric field gradients, 2 runs (28 atoms): 33 s (210 k-points) and 33 s (150 k-points) on 16 vCPUs (AMD EPYC)."]}}